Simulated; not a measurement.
{"formula": "AcInSn2Br8", "space_group": "P-1", "property": "orbital make-up of the electronic states", "method": {"name": "r²SCAN+rVV10, with Löwdin's projections of the states", "program": "our DFT code", "known_error": "In our tests on 61 crystals, our DFT code and VASP agreed within 0.05 eV on a centre and 1 point on a share nine times in ten, but another choice of orbitals often changes a share by 10 to 60% of itself, and typically moves a centre by 0.1 eV, or by 0.3 for an early metal's d and 0.7 for a metal's p."}, "notes": ["Our DFT code projects the states on free atoms' orbitals, made orthogonal by Löwdin's method, and our own script averages over energy, so counts and shares are approximate.", "A shell's centre is the mean energy of the middle 80% of its filled states, over all its element's atoms, and its marks are the means around their 10% and 90% points. Its count includes its share of the bonds, so a formally empty shell has one too.", "Energies are from the valence-band top, and states are counted down to −12 eV, or −17 for In 5s, In 5p, Ac 6d, Sn 5s, Sn 5p and Br 4p. A shell may have gaps between its marks, so its centre is a mean and needn't be a level. Weight in a distant band can pull a mark far out, and the centre too.", "The shares of the highest filled and the lowest empty state are means over any states that are degenerate with them. Those within 0.3 eV can differ, since a flatter band nearby can outweigh that state.", "The rest of the states lies in shells that aren't named, such as most elements' outer s, or in no orbital, as between the atoms. Most metals' empty p shells aren't projected on, so their neighbours' counts and shares take in part of that weight.", "The d shell of Ac is wide enough to take in part of the neighbours' states, so its weight in the filled states can be too high.", "The f shell of Ac is empty in the free atom, so its count is mixed in from other states, and its weight in the filled states depends much on the projection.", "These states are calculated without spin–orbit coupling, which would split Br 4p, In 5p and Sn 5p.", "The remaining notes are on the crystal's structure and ground state.", "The gap of a halide in r²SCAN+rVV10 is typically 25 to 35% too narrow, by our tests."], "values": {"filled_shells": {"In 5s": {"electrons_per_atom": 1.9, "centre_eV": -2.28, "lower_mark_eV": -4.6, "upper_mark_eV": -0.2}, "In 5p": {"electrons_per_atom": 0.8, "centre_eV": null, "lower_mark_eV": null, "upper_mark_eV": -2.0}, "Ac 6d": {"electrons_per_atom": 1.6, "centre_eV": null, "lower_mark_eV": null, "upper_mark_eV": -1.5}, "Ac 5f": {"electrons_per_atom": 0.4, "centre_eV": -2.35, "lower_mark_eV": -3.8, "upper_mark_eV": -1.2}, "Sn 5s": {"electrons_per_atom": 1.9, "centre_eV": -5.31, "lower_mark_eV": -7.6, "upper_mark_eV": -0.9}, "Sn 5p": {"electrons_per_atom": 1.5, "centre_eV": null, "lower_mark_eV": null, "upper_mark_eV": -1.7}, "Br 4p": {"electrons_per_atom": 5.3, "centre_eV": -2.52, "lower_mark_eV": -4.1, "upper_mark_eV": -1.4}}, "shares_within_0.3_eV_of_the_valence_band_top_percent": {"Br 4p": 45, "In 5s": 40, "Sn 5s": 6, "Sn 5p": 5, "Ac 6d": 2, "Ac 5f": 1, "the rest": 2}, "shares_within_0.3_eV_of_the_conduction_band_bottom_percent": {"Sn 5p": 58, "In 5p": 13, "Br 4p": 9, "Ac 6d": 7, "Sn 5s": 1, "Ac 5f": 1, "the rest": 11}, "shares_of_the_highest_filled_state_percent": {"Br 4p": 47, "In 5s": 38, "Sn 5s": 8, "Sn 5p": 4, "Ac 5f": 1, "the rest": 1}, "shares_of_the_lowest_empty_state_percent": {"Sn 5p": 56, "In 5p": 20, "Br 4p": 7, "Ac 6d": 3, "Sn 5s": 2, "Ac 5f": 1, "the rest": 11}}, "structure": {"cell": {"a": 6.578, "b": 7.145, "c": 9.505, "alpha": 86.04, "beta": 85.03, "gamma": 89.89}, "sites": [["In", "1a", 0, 0, 0], ["Ac", "1b", 0, 0, 0.5], ["Sn", "2i", 0.5202, 0.5053, 0.2366], ["Br", "2i", 0.2471, 0.8346, 0.2554], ["Br", "2i", 0.2727, 0.8638, 0.7276], ["Br", "2i", 0.2562, 0.3594, 0.4742], ["Br", "2i", 0.2585, 0.366, 0.0648]], "relaxed_in": "r²SCAN+rVV10", "starting_structure": "a calculated one from the Alexandria database"}, "ground_state": {"method": "r²SCAN+rVV10", "program": "our DFT code", "energy_above_hull_meV_per_atom": 100, "magnetic_order": "none"}, "notes_on_the_results": {"notes": ["Part of In 5p lies far down, among the s bands, which pull its lower mark down to −15.0 eV, and can pull its centre too, which comes out at −4.83 eV, so neither is given as a value.", "Part of Ac 6d lies far down, among the s bands, which pull its lower mark down to −14.8 eV, and can pull its centre too, which comes out at −4.72 eV, so neither is given as a value.", "Part of Sn 5p lies far down, among the s bands, which pull its lower mark down to −14.0 eV, and can pull its centre too, which comes out at −4.34 eV, so neither is given as a value."]}, "run_times": {"this_property": ["Our DFT code, r²SCAN+rVV10 single point with density of states (12 atoms, 48 k-points, 432-point k-mesh for the density of states): 91 s on 16 vCPUs (Intel Xeon)."]}}